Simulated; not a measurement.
{"formula": "C10H8O4", "space_group": "C2/c", "property": "relaxed structure and formation energy", "method": {"name": "r²SCAN+rVV10", "program": "dft", "known_error": "On molecular and organic crystals with hydrogen in our tests, none with a Hubbard U, it put 14 formation energies 0.1 eV per atom below their measured enthalpies, and made volumes 5% too small, on average. Its competing phases and elements may have used any of our builds. Put on one zero, their energies agreed within 0.13 meV per atom in nine of ten, but about one magnetic run in fifty ended in another state."}, "notes": ["The hull is built from a list of measured and predicted phases of these elements, in the same method. Most of those were relaxed by a learned potential and then loosely by DFT, which in a few left the potential's cell as it was.", "The formation energy leaves out zero-point energy, which matters with so much hydrogen.", "The cohesive energy is relative to free atoms, and not to free molecules.", "An organic compound can lie far above the hull and still keep, since its bonds change only over high barriers.", "The groups are judged by their atoms' distances, and leave out bonds to metals.", "A label such as C1 counts that element's sites, in the structure's order.", "The formation energy is relative to graphite, H₂ molecules and O₂ molecules.", "In a crystal of molecules, the gap in r²SCAN+rVV10 was typically 35 to 45% narrower than by G₀W₀ in our tests."], "values": {"formation_energy_eV_per_atom": -0.251, "energy_above_hull_meV_per_atom": 331, "cohesive_energy_eV_per_atom": 5.12, "band_gap_eV": 4.56, "gap_is_direct": false, "least_direct_gap_eV": 4.59, "density_g_per_cm3": 1.71, "volume_Å3_per_atom": 8.49, "magnetic_order": "none", "covalent_groups_of_non_metals_per_formula_unit": {"C10H8O4": 1}, "dimensions_of_bonding": 0, "is_polar": false, "nearest_neighbours_Å": {"H–O": 1.01, "C–H": 1.08, "C–O": 1.24, "C–C": 1.45}, "neighbours": {"C1, C3 and C4": "1 H at 1.08 Å and 3 C at 1.49 to 1.57 Å", "C2": "4 C (1 at 1.45, 2 at 1.53 and 1 at 1.54 Å)", "C5": "2 O at 1.24 and 1.32 Å (124° apart) and 1 C at 1.45 Å", "H1, H2 and H3": "1 C at 1.08 Å", "H4": "1 O at 1.01 Å, facing 1 O at 1.60 Å (O–H···O 179°)", "O1": "1 C at 1.24 Å", "O2": "1 H at 1.01 Å and 1 C at 1.32 Å"}, "lowest_mixture_of_other_formulas": [{"formula": "H2O", "space_group": "R-3", "share_of_atoms": 0.545, "formation_energy_eV_per_atom": -1.067, "structure_is_from": "the Materials Project"}, {"formula": "C", "share_of_atoms": 0.455}], "energy_above_that_mixture_meV_per_atom": 331}, "measured": ["Measured at 150 K: a = 11.921 Å, b = 8.406 Å, c = 9.790 Å and β = 124.06° (Journal of Organic Chemistry, 2005; COD 4020322). The relaxed volume is 8.1% smaller. In the measured cell, the relaxed fractional coordinates put every atom but H within 0.14 Å of its measured place, and every H within 0.26 Å. A measured place of H is often rough, above all where it was found with X-rays, which hardly see H and put it too near the atom that it is bonded to.", "Measured: volume 9.23 Å³/atom (150 K, diffraction)."], "structure": {"cell": {"a": 11.624, "b": 8.222, "c": 9.711, "beta": 126.38}, "sites": [["C", "8f", 0.0147, 0.1662, 0.337], ["C", "8f", 0.062, 0.3139, 0.1551], ["C", "8f", 0.0831, 0.4212, 0.2981], ["C", "8f", 0.1001, 0.3111, 0.4381], ["C", "8f", 0.1425, 0.2944, 0.0854], ["H", "8f", 0.0193, 0.0553, 0.3997], ["H", "8f", 0.1414, 0.4652, 0.831], ["H", "8f", 0.1814, 0.3118, 0.5748], ["H", "8f", 0.1792, 0.1634, 0.8757], ["O", "8f", 0.0966, 0.2128, 0.9554], ["O", "8f", 0.2316, 0.1334, 0.8257]], "relaxed_in": "r²SCAN+rVV10", "before_relaxation": {"source": "a measured one from the Crystallography Open Database", "space_group": "C2/c", "cell": {"a": 11.921, "b": 8.406, "c": 9.79, "beta": 124.06}, "sites": [["C", "8f", 0.0114, 0.1621, 0.3331], ["C", "8f", 0.0633, 0.3036, 0.1579], ["C", "8f", 0.0799, 0.406, 0.2966], ["C", "8f", 0.0904, 0.2999, 0.4295], ["C", "8f", 0.1437, 0.2876, 0.088], ["H", "8f", 0.016, 0.069, 0.395], ["H", "8f", 0.126, 0.489, 0.818], ["H", "8f", 0.162, 0.297, 0.552], ["H", "8f", 0.195, 0.178, 0.896], ["O", "8f", 0.0997, 0.2089, 0.9595], ["O", "8f", 0.2401, 0.1424, 0.8326]]}}, "notes_on_the_results": {"notes": ["DFT reaches this structure both by itself and after a learned potential has taken the relaxation's first steps. No distortion of lower symmetry was looked for, except any that an order of spins or orbitals brings, so the crystal may be unstable against one.", "Its volume ends 8% smaller than in the measured structure from which it began. The calculation leaves out thermal and zero-point expansion.", "The strongest bonds, judged by their lengths, form separate C₁₀H₈O₄ groups, and the shortest contact between those is H–O at 1.60 Å. Between atoms other than H it is O–O at 2.61 Å.", "Another structure of this formula, one from the Materials Project in space group P-1, whose strongest bonds, judged by their lengths, form chains, lies 108 meV per atom below the crystal. That structure has a formation energy of −0.359 eV per atom and 8.8 Å³ per atom, and is listed with 22 atoms in its primitive cell. On its own mesh of k-points, that structure's gap is 3.5 eV in r²SCAN+rVV10.", "No moments survive from a start with parallel spins.", "The band gap is indirect, from Γ to a point near k = (0.39, 0, −0.54). The least direct gap lies at a point near k = (0.37, 0, −0.6). Here k is in the reciprocal axes of the conventional cell."]}, "run_times": {"relaxation_and_ground_state": ["The learned potential PET-MAD, first guess at the structure, which DFT may not use (44 atoms): 22 s on 4 vCPUs (AMD EPYC).", "r²SCAN+rVV10 single point, 2 runs (44 atoms, spin-polarised): 8 s (36 k-points) and 13 s (3×3×3 k-mesh) on 16 vCPUs (Intel Xeon).", "r²SCAN+rVV10 relaxation, 5 runs (44 atoms): from 9 s (36 k-points, 2 steps) to 29 s (3×3×3 k-mesh, 16 steps) on 16 vCPUs (Intel Xeon), summing to 85 s.", "r²SCAN+rVV10 single point with band energies, 3 runs (44 atoms, 36 k-points): from 11 s (bands at 45 k-points) to 21 s (bands at 77 k-points) on 16 vCPUs, summing to 46 s.", "Together these used 42 vCPU-minutes."]}}